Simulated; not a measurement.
{"formula": "Si(NH3)2F4·2NH3", "space_group": "Cmce", "property": "refractive index and optical absorption", "method": {"name": "r²SCAN+rVV10 by independent particles, moved to HSE06's gap, without excitons, local fields, phonons or spin–orbit coupling", "program": "dft", "known_error": "In our tests on three crystals of molecules or rare-gas atoms the refractive index was 6 to 9% too high, partly because their relaxed cells are denser than the measured ones."}, "notes": ["The onsets rest on HSE06's gap, which is too narrow in such crystals, and leave out excitons, which lower a real edge and so take back much of that error, or reverse it. In our two tests, that gap lay 0.3 and 0.4 eV above the measured edge of absorption.", "The remaining notes are on the crystal's structure and ground state.", "In a crystal of molecules, the gap in r²SCAN+rVV10 was typically 35 to 45% narrower than by G₀W₀ in our tests."], "values": {"refractive_index_at_long_wavelengths": 1.42, "electronic_permittivity": 2.02, "refractive_index_at_589_nm": 1.43, "refractive_index_at_589_nm_by_polarisation": {"along a": 1.42, "along b": 1.42, "along c": 1.45}, "birefringence_at_long_wavelengths": 0.024, "birefringence_at_589_nm": 0.026, "abbe_number": 90, "onset_of_direct_absorption_at_1_per_μm_eV": 6.92, "onset_above_band_gap_eV": 0.04, "onset_of_direct_absorption_at_10_per_μm_eV": 8.91, "direct_absorption_at_589_nm_per_μm": 0, "efficiency_of_an_ideal_solar_cell_0.5_μm_thick_by_direct_absorption_percent": 0.0}, "structure": {"cell": {"a": 6.957, "b": 8.023, "c": 12.805}, "sites": [["Si", "4a", 0, 0, 0], ["N", "8f", 0, 0.1062, 0.3049], ["N", "8f", 0, 0.1885, 0.0876], ["H", "8f", 0, 0.1536, 0.167], ["H", "8f", 0, 0.2168, 0.3435], ["H", "16g", 0.1171, 0.0423, 0.3304], ["H", "16g", 0.1177, 0.2379, 0.5757], ["F", "16g", 0.172, 0.087, 0.9238]], "relaxed_in": "r²SCAN+rVV10", "starting_structure": "a calculated one from the Materials Project"}, "ground_state": {"method": "r²SCAN+rVV10", "program": "dft", "energy_above_hull_meV_per_atom": 0, "magnetic_order": "none"}, "notes_on_the_results": {"notes": ["Every transition is moved up by 1.24 eV, which makes the least direct gap 6.88 eV, as in HSE06. That is also its band gap.", "The transition across r²SCAN+rVV10's least direct gap, at Γ, is allowed: its Kane energy 2|p|²/m is 1.54 eV, as a mean over polarisations (0.00 along a, 0.00 along b and 4.6 along c).", "Some polarisation reaches 1 per μm at 6.88 eV, and at 8.75 eV all of them do, a spread of 1.87 eV. By axis, it is first reached at 8.75 eV along a, 8.35 eV along b and 6.88 eV along c."]}, "run_times": {"this_property": ["HSE06 single point with band energies (42 atoms, 16 k-points, bands at 5 k-points): 19 s on 16 vCPUs (Intel Xeon).", "r²SCAN+rVV10 single point with independent-particle optics (42 atoms, 48 k-points, 24-point k-mesh for the optics, 163 bands, k·p interpolation between the k-points): 25 s on 16 vCPUs (Intel Xeon).", "r²SCAN+rVV10 single point with independent-particle optics (42 atoms, 48 k-points, 1 k-point for the optics, 69 empty bands): 7 s on 16 vCPUs (AMD EPYC).", "Together these used 14 vCPU-minutes."]}}